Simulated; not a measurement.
{"defect": "a dangling bond on Si, backed by three Si (a centre of the Pb family)", "passivant": "P in place of the Si", "place": "0.9 Å into the Si from interface 1, Si(001) under SiO₂", "stack": "SiO₂ on Si(001) (model 3)", "series": ["one dangling bond's passivants (at H106, a dangling bond on Si, backed by three Si (a centre of the Pb family)) in a stack of SiO₂ on Si(001) (model 3), by the passivant", "P in place of the X (X is the site's own atom), at the dangling bond that H106 leaves in a stack of SiO₂ on Si(001) (model 3), and in stacks of the same bonding, by the channel's share of Ge"], "model": "The clean cell has 208 atoms and is 10.9 × 10.9 Å in the plane. It repeats 18 Å of Si and 12 Å of amorphous SiO₂, with no vacuum. In the plane the Si has r²SCAN's lattice constant (a = 5.444 Å). The film is one small, fully bonded network of about 2.2 g/cm³, which stands in for the glass. The channel's atoms with one, two and three bonds to O number 2, 5 and 2 at interface 1, and 2, 5 and 0 at interface 2. The cell is one of 48 networks that were annealed by switching bonds under a model of springs, with six H atoms on chosen sorts of site. The learned potential PET-MAD relaxed the lowest, and r²SCAN chose among eight for a low energy, a clean gap, a small field in the channel and a usual density. The cell was aged until 47 anneals and pushes with PET-MAD proposed nothing that r²SCAN put 0.01 eV lower. r²SCAN then relaxed its atoms and its period. A real interface has many local structures, and this is only one. The disorder of so small a cell leaves a built-in field of about 0.5 V/nm in the film, in HSE06, which shifts its levels with depth.", "method": "Plane-wave PAW DFT in our DFT code, with waves that fade out about a cutoff of 510 eV and end at 561, the one k-point (¼, ¼, ¼) and 0.01 eV of Gaussian smearing. The meta-GGA r²SCAN and the screened hybrid HSE06 each relaxed all the atoms, at a fixed lattice. The learned potential PET-MAD, which knows no charge, relaxed 10 starts of the bare defect and 16 with the passivant, and proposed their forms. Rough neutral single points, and then the relaxed states' orbitals, suggested which charges could be stable with the Fermi level between about -1.6 and 2.7 eV on HSE06's scale below. No charge past ±4 was tried, nor past ±2 in a cell that differs from the clean one only by an O atom or an added H. r²SCAN relaxed the likeliest forms, and any that were built by rule, with the charge +1, 0 or −1 when bare and 0, −1 or −2 with the passivant. HSE06 relaxed the lowest of them, and further starts. Each charge's lowest state was then solved again with a free spin and a search for lower electronic states. A charge counts only if it stays at the defect, and its periodic images are removed by this study's own solution of Komsa and Pasquarello's model for layered dielectrics. The single points are only of the charges that HSE06 holds. So small a cell can't show a shallow level. A layer's band edges are calculated apart, in the same functional on a k-mesh, and lined up by the potential at its inner atoms. They are the bulk material's, and lack a thin layer's confinement, though a monolayer's are those of the lone sheet. A crystal's have r²SCAN's shift from spin–orbit coupling, which nothing else has, and a glass's lie in the tails of its bands. No energy has vibrations or temperature.", "known_errors": "Against 10 measured activation energies of H₂'s reaction with dangling bonds and of the H's loss, with zero-point terms, HSE06 was 0.35 eV off on average (16% of their size). That missed our marks, but beat predicting no change between like cases. The others' mean misses were: HISS 0.36 eV (17%), r²SCAN 0.39 eV (18%). At the Si and Ge of a channel, its barriers counted from H₂ in the gas were on average 0.33 eV too low (21%), and its energies to free an H atom 0.48 eV too high (18%). Some of the measured barriers count from H₂ dissolved in the oxide, which could move that first error by 0.1 eV (6%) either way. Those are all in Si, SiGe, SiC or SiO₂, and no other material's, passivant's or step's energy was checked. r²SCAN's anharmonic X–H stretches were on average 2.6% from 12 measured ones, some of them on free surfaces. That failed our check, as it did no better between like cases than predicting no change. Against 10 measured levels of dangling bonds at Si and SiC under SiO₂, HSE06 was 0.58 eV off on average (28% of the gap). That failed our check, as it did no better between like cases than predicting no change. On Si its +1/0 levels were on average 0.31 eV too low (28%), and its 0/−1 levels 0.13 eV too high (12%). On SiC those of a C adatom over a second-layer C, which may not be the measured centre, were 2.01 eV too high (62%). Against 46 measured levels of main-group defects in bulk crystals, placed in the middle of such stacks' channels, HSE06 gave a value for 43, and was 0.13 eV off on average (7% of the gap). That missed our marks, but beat predicting no change between like cases. Against 24 measured levels of transition metals placed likewise, HSE06 was 0.18 eV off on average (13% of the gap). That passed our check. Against 9 measured levels in insulators, which are less surely assigned, HSE06 gave a value for 7, and was 0.54 eV off on average (8% of the insulator's calculated gap), mostly too low. That missed our marks, but beat predicting no change between like cases. Against 36 measured valence offsets at insulators, HSE06 was 0.73 eV off on average (36% of their size), mostly too low. That missed our marks, but beat predicting no change between like cases. HSE06's isotropic hyperfine couplings were a median of 22% from 9 measured ones. That missed our marks, but beat predicting no change between like cases. This stack's HSE06 barrier for holes from Si into amorphous SiO₂, as a mean over its interfaces, is 0.69 eV (15%) under the median of 4 laboratories' measurements. This stack's HSE06 barrier for electrons from the valence edge of Si into amorphous SiO₂, as a mean over its interfaces, is 0.55 eV (13%) under the median of 2 laboratories' measurements. A 4×4 k-mesh moved r²SCAN's formation energies of seven defects by up to 0.03 eV (about 1%) in a stack on Si that is 12 Å wide, and a Si vacancy's by 0.18 eV (about 5%) in one of 11 Å. The search for forms had one round unless the method says two, and it can miss a lower one, above all in a glass. After one round, a harder search put some charge over 0.1 eV lower in r²SCAN in 18 of 70 random defects, by 0.55 eV on average (19% of those formation energies) and up to 1.3. After two, a third round did so in 8 of 50 others, by 0.47 eV on average (23% of those formation energies) and up to 1.0. A state with fewer than two unpaired electrons had our DFT code's light search for lower electronic states, and its standard one lowered none of 180 such states. In 139 defects, VASP's r²SCAN levels on the same structures differed by 0.02 eV on average (0.8% of the first layer's HSE06 gap). In 73 cases drawn at random, a wider search from another seed found a passivated form over 0.1 eV lower in r²SCAN for 21, by up to 3.44 eV (74% of its binding energy). In 69 cases, VASP's r²SCAN binding energy on the same structures differed by 0.03 eV on average (0.5%).", "notes": ["Bare: At a level outside the gap of Si, one of the two charges would in time give its carrier to those bands. It stays at the defect here, since this thin cell's gap is wider or its own atoms hold it.", "With the passivant: Other charges were tried only in r²SCAN, which gave none that HSE06 took up. This cell can't show a shallow level."], "conventions": "Edges, levels and orbitals count from each functional's own valence edge of Si, where that layer comes nearest to the bare defect. A built-in field makes that edge vary with depth, which moves any energy that changes the charge. A binding energy is what it takes to remove the passivant, and a reaction energy is negative where passivation gives energy off. A solid element has its r²SCAN structure, a dense k-mesh, and no spin unless it's Cr, Mn, Fe, Co or Ni. An energy at an edge or at mid-gap has the Fermi level there in Si, and each defect in its lowest held charge. Atoms keep their numbers in the clean stack, added ones follow those, and z runs across the layers. Each near atom is at its periodic image nearest the defect, so a bond may cross the cell's edge. An IAO charge is an atom's charge in our DFT code's intrinsic atomic orbitals.", "band_edges_eV": {"HSE06": {"Si": {"valence": 0.0, "conduction": 1.13}, "amorphous SiO₂": {"valence": -3.42, "conduction": 4.05}}, "HISS": {"Si": {"valence": 0.0, "conduction": 1.41}, "amorphous SiO₂": {"valence": -3.92, "conduction": 4.62}}, "TASK": {"Si": {"valence": 0.0, "conduction": 1.0}, "amorphous SiO₂": {"valence": -3.24, "conduction": 5.26}}, "r²SCAN": {"Si": {"valence": 0.0, "conduction": 0.76}, "amorphous SiO₂": {"valence": -2.85, "conduction": 3.52}}, "G₀W₀ from HSE06, in the bulk crystal, on HSE06's scale, with no like correction to the defect's levels": {"known_error": "G₀W₀'s edges aren't shown to be better than the hybrids'. It has no vertex terms or vibrations, its gap of Si is 1.41 eV, or 26% over the 1.12 measured at room temperature, and a start from r²SCAN made seven crystals' gaps 6 to 15% narrower.", "Si": {"valence": -0.55, "conduction": 0.86}}}, "reaction_energy_at_mid-gap_eV": {"exchanging atoms with black P and Si": {"HSE06": -1.66, "HISS": -1.69, "r²SCAN": -1.61}}, "effect on the gap of Si": {"bare, it has a deep level in the gap; with the passivant, it is neutral across the gap": ["HSE06", "HISS", "r²SCAN"]}, "lowest_held_charges_as_the_Fermi_level_rises_through_that_gap": {"bare": {"HSE06": ["0", "−1"], "HISS": ["+1", "0", "−1"], "TASK": ["0", "−1"], "r²SCAN": ["0", "−1"]}, "passivated": {"HSE06": ["0"], "HISS": ["0"], "r²SCAN": ["0"]}}, "charge_transition_levels_eV": {"bare": {"+1/0": {"HSE06": -0.01, "HISS": 0.08, "TASK": -0.31, "r²SCAN": -0.15}, "0/−1": {"HSE06": 0.85, "HISS": 1.19, "TASK": 0.57, "r²SCAN": 0.59}}, "passivated": "No deep level was found."}, "agreement_of_the_functionals": {"all_give_the_reaction_with_the_elements_one_sign": true, "all_give_one_effect_on_the_gap": true}, "bare_at_mid-gap_in_HSE06": [{"charge": "0", "net_spin_moment_mu_B": 1, "atoms": [{"atom": "Si100", "bonds_angstrom": {"Si105": 2.3, "Si92": 2.311, "Si93": 2.343}, "bond_angles_degrees": [102.0, 113.5, 113.9], "iao_charge": -0.08, "iao_charge_in_the_clean_stack": 0.04}], "largest_move_of_a_host_atom_angstrom": {"within 5 Å": 0.04, "beyond": 0.02}, "hirshfeld_spins": {"Si100": 0.57}, "hyperfine_couplings_MHz": [{"atom": "Si100", "isotope": "Si-29", "isotropic": -283.9, "principal_values": [-422.6, -215.1, -214.2]}, {"atom": "Si103", "isotope": "Si-29", "isotropic": -29.8, "principal_values": [-42.0, -24.3, -23.2]}, {"atom": "Si84", "isotope": "Si-29", "isotropic": -27.3, "principal_values": [-38.1, -22.2, -21.5]}, {"atom": "Si105", "isotope": "Si-29", "isotropic": 20.3, "principal_values": [10.5, 24.2, 26.2]}], "localised_orbitals": [{"eV": 1.25, "spin": "down", "filling": 0.0, "share_on_the_near_atoms": 0.77, "largest_shares": {"Si100": 0.42}}], "included_correction_for_periodic_images_eV": 0.0}], "passivated_in_HSE06": [{"charge": "0", "net_spin_moment_mu_B": 0, "atoms": [{"atom": "P209", "bonds_angstrom": {"Si105": 2.241, "Si92": 2.272, "Si93": 2.304}, "bond_angles_degrees": [97.6, 107.6, 108.2], "iao_charge": -0.28}], "new_bonds_angstrom": {"Si92–P209": 2.27, "Si93–P209": 2.3, "Si105–P209": 2.24}, "largest_move_of_a_host_atom_angstrom": {"within 5 Å": 0.19, "beyond": 0.16}, "included_correction_for_periodic_images_eV": 0.0, "near_atoms_angstrom": {"P209": [0.0, 0.0, 0.0], "Si105": [1.39, -1.13, 1.35], "Si92": [-1.02, -1.51, -1.36], "Si93": [1.6, 1.11, -1.23], "O174": [2.0, 0.13, 2.21], "O200": [0.71, -2.12, 2.48], "Si82": [0.27, 2.55, -2.53], "O107": [-2.88, 2.05, -0.82], "Si83": [-2.46, -0.3, -2.76], "Si99": [-2.11, -3.14, -0.04], "Si103": [2.95, -2.58, 0.32], "Si84": [0.36, -2.84, -2.72], "Si87": [2.95, -0.21, -2.67], "O190": [-2.86, -2.52, 1.27], "Si101": [3.31, 2.29, -0.01], "O108": [-1.6, 3.78, 0.32], "Si135": [1.69, 0.69, 3.71]}}], "charges_tried_and_not_held_with_the_passivant": {"r²SCAN": {"−1": "an electron lay in the stack's own empty states, wholly or in part", "−2": "an electron lay in the stack's own empty states, wholly or in part"}}, "run_times": ["r²SCAN relaxation in our DFT code, 8 runs (207 to 208 atoms): 37 to 370 s each on 16 vCPUs (AMD EPYC, AMD EPYC 9755, AMD EPYC 9R45, Intel Xeon 6975P-C).", "search of the defect's forms with the learned potential PET-MAD, 2 runs (207 atoms): 235 to 245 s each on 16 vCPUs (AMD EPYC).", "r²SCAN single point with a search for lower states in our DFT code, 5 runs (207 to 208 atoms): 67 to 292 s each on 16 vCPUs (AMD EPYC, Intel Xeon Platinum 8259CL).", "r²SCAN rough single points on the proposed forms in our DFT code, 2 runs (207 atoms): 13 to 81 s each on 16 vCPUs (AMD EPYC, Intel Xeon 6975P-C).", "HSE06 relaxation in our DFT code (208 atoms): 17 s on one H200.", "HSE06 single point with a search for lower states in our DFT code, 4 runs (207 to 208 atoms): 24 to 36 s each on one H200.", "HSE06 relaxation in our DFT code, 4 runs (207 atoms): 138 to 348 s each on 16 vCPUs (AMD EPYC, Intel Xeon 6975P-C).", "HISS single point with a search for lower states in our DFT code, 4 runs (207 to 208 atoms): 42 to 53 s each on one H200.", "TASK single point with a search for lower states in our DFT code, 4 runs (207 to 208 atoms): 72 to 153 s each on 16 vCPUs (AMD EPYC).", "HSE06 single point with a search for lower states in our DFT code (207 atoms): 1,463 s on 16 vCPUs (Intel Xeon).", "HISS single point with a search for lower states in our DFT code (207 atoms): 826 s on 16 vCPUs (AMD EPYC)."]}